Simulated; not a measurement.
{"material": "amorphous Sc₀.₈Ti₀.₂O₀.₉₇N₀.₄₂ on SiGe", "family": "amorphous insulators on silicon, germanium and other cubic channels", "design": {"channel": "SiGe", "host": "Sc", "guest": "Ti", "share": 0.2, "nitrogen": 0.3}, "what": "band alignment of amorphous Sc₀.₈Ti₀.₂O₀.₉₇N₀.₄₂ and SiGe(001), as the mean of 10 stacks", "method": "A stack is periodic, with two abrupt interfaces on SiGe(001), and has no native oxide, interlayer, hydrogen or fixed charge. The insulator has just enough extra anions to take the electrons of the faces' cut bonds. The channel is an unstrained, ordered cell of eight atoms, and not a random alloy. The insulator was melted and quenched between the faces by the learned potential PET-MAD, with every mass set to 25 u, under restraints that keep the channel whole, its back bonds free of anions, the anions apart and the film unpolarised. Then r²SCAN relaxed it for up to about eight steps at one k-point, with the channel's inner planes held, and lined up the two sides by the potentials at their atoms. The insulator's edges are medians over 6 cells of the glass alone, which PET-MAD quenched and r²SCAN relaxed. They are from PBE0 with 1/ε∞ of exact exchange, in one snapshot of PET-MAD's zero-point and 300 K vibrations. The channel's edges are HSE06's at r²SCAN's lattice, with the valence edge raised as spin–orbit coupling raises r²SCAN's. The code is our DFT code, but for the channel's lattice and spin–orbit shift and the glass's ε∞, which are VASP's. The optical permittivity is from r²SCAN in VASP.", "check_against_measurements": {"summary": "This method failed its check, against internal photoemission from one group on 12 channels and photoemission from seven groups on silicon. Between channels, a change in the insulator's conduction edge over the channel's valence edge was 0.68 eV off (root mean square), where 0.5 was allowed and predicting no change gives 0.70. A change of insulator was 0.69 eV off for electrons, against 0.64, and 0.87 for holes, against 0.92. Without silica, both were about twice as far off as predicting no change. Against internal photoemission, the conduction edges of insulators other than silica lay 0.5 eV too low on silicon, on average, and 0.5 eV too high on germanium. Barriers for holes were 0.7 eV too high on average, and Al₂O₃'s and HfO₂'s on silicon 0.9 to 2.3 eV too high. Nine of the alloy channels weren't compared, SiGe among them. The channel's gap, which the barrier for electrons subtracts, is unchecked, as are the density, the permittivity and the bonds.", "properties": {}}, "caveats": ["The potential feels no long-range field, and it sets where the ions near the interface end up, and so the interface's dipole. Melting eight pairs again in r²SCAN moved their mean barriers by up to 0.7 eV, and the standard errors leave that out.", "A stack has a gap if r²SCAN gives it over 0.3 eV at its one k-point. The others are averaged in, and the mean is unsound if they are the majority.", "By our own rule, a cell is partly crystallised if its cations' strongest Bragg peak is over half a perfect crystal's. Glassy ones have 0.15 to 0.4 of it, and some lie between.", "The hybrid's gaps of these glasses can miss those of real films by about 2 eV either way. Silica's is 9.9 eV against a measured 8.9 (Afanas'ev and Stesmans, 2000)."], "percent_of_stacks_with_a_gap": 90.0, "channel_gap_ev": 0.881, "values": {"electron_barrier_ev": 1.303, "hole_barrier_ev": 1.661, "insulator_gap_ev": 3.844, "density_g_cm3": 3.683, "optical_permittivity": 5.252}, "standard_errors_of_sampling": {"electron_barrier_ev": 0.133, "hole_barrier_ev": 0.11, "insulator_gap_ev": 0.102, "density_g_cm3": 0.023, "optical_permittivity": 0.026}, "standard_deviation_between_stacks_ev": 0.299, "with_the_glass_edges_from": {"r2scan": {"electron_barrier_ev": 0.743, "hole_barrier_ev": 1.226}, "hse06": {"electron_barrier_ev": 1.199, "hole_barrier_ev": 1.69}, "dielectric_dependent_pbe0_at_rest": {"electron_barrier_ev": 1.307, "hole_barrier_ev": 1.82}}, "partly_crystallised_but_counted_with_the_rest": {"stacks": "0 of 10", "cells_of_the_glass": "0 of 6"}, "definitions": "The barrier for holes is the channel's valence edge less the insulator's, and that for electrons is the insulator's conduction edge less the channel's. By our own rule, the glass's valence edge passes over one filled level for every 20 anions, which in oxides usually puts it 0.2 to 0.7 eV under the highest, and with nitrogen can put it further. Its conduction edge passes over up to as many empty levels that are spread over fewer than ten atoms.", "run_times": ["r²SCAN and HSE06 on the channel's crystal in our DFT code (8 atoms): 40 s on 16 vCPUs (AMD EPYC).", "melt, quench and vibrations of the glass with PET-MAD, 6 runs (110 atoms): 1,039 to 2,743 s each on 4 vCPUs (AMD EPYC, Intel Xeon).", "r²SCAN relaxation of the glass in our DFT code, 6 runs (110 atoms): 439 to 828 s each on 16 vCPUs (Intel Xeon).", "levels of the glass in our DFT code, once with HSE06 and twice with dielectric-dependent PBE0, 6 runs (110 atoms): 447 to 686 s each on 16 vCPUs (AMD EPYC, Intel Xeon).", "melt and quench of the insulator on the channel with PET-MAD, 10 runs (231 atoms): 838 to 1,572 s each on 16 vCPUs (AMD EPYC, Intel Xeon).", "r²SCAN relaxation of the stack in our DFT code, 10 runs (231 atoms): 245 to 659 s each on 16 vCPUs (AMD EPYC, Intel Xeon)."]}